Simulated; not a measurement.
{"formula": "Al3BC3", "space_group": "P6_3cm", "property": "point defect", "of": {"defect": "interstitial Al"}, "method": {"name": "HSE06 supercell at one k-point, with the atoms held where r²SCAN left them after a search in PBEsol, and corrected for its size", "program": "VASP 6.6.1, with our DFT code for the band gap and the permittivities, and pydefect 0.10.1 for the correction"}, "notes": ["Charges from +3 to −3 were calculated, in a supercell of 126 atoms whose images lie 10.2 Å apart. There, at one mean-value k-point, away from Γ, VASP relaxed 18 defect structures with PBEsol, and then, with r²SCAN, the best at each charge that the defect held. A relaxation stops, often at its first step in the second functional, once it is predicted to gain under 4 meV more in the first or 8 meV in the second, and that gain is counted. One that runs out of steps may have up to 50 meV left. The size correction (after Kumagai and Oba) uses a static permittivity of 8.8 to 16.7 by axis.", "Each charge's spin was chosen at a k-point that splits degenerate levels, and in PBEsol unless another came close there, so a higher one may be the true one. Only its likeliest places were calculated, so a lower one may have been missed. Only the nearest neighbours are listed, so longer bonds may be left out.", "The remaining notes are on the crystal's structure and ground state.", "The gap in r²SCAN is typically 20 to 30% too narrow, by our tests."], "caution": "Some of these results are doubtful; see the notes after them.", "structure": {"cell": {"a": 5.901, "c": 15.854}, "sites": [["Al", "2a", 0, 0, 0], ["Al", "4b", "1/3", "2/3", 0.0288], ["Al", "6c", 0.3201, 0, 0.1442], ["Al", "6c", 0.3474, 0, 0.8894], ["B", "2a", 0, 0, 0.2767], ["B", "4b", "1/3", "2/3", 0.2608], ["C", "2a", 0, 0, 0.186], ["C", "2a", 0, 0, 0.3665], ["C", "4b", "1/3", "2/3", 0.1702], ["C", "4b", "1/3", "2/3", 0.3512], ["C", "6c", 0.3331, 0, 0.0169]], "relaxed_in": "r²SCAN", "starting_structure": "a calculated one from the Alexandria database"}, "values": {"host_band_gap_eV": 2.58, "stable_charges": null, "transition_levels": [{"charges": "+3/0", "above_valence_band_eV": null, "below_conduction_band_eV": null}, {"charges": "0/-1", "above_valence_band_eV": 1.66, "below_conduction_band_eV": 0.92}, {"charges": "-1/-2", "above_valence_band_eV": 2.23, "below_conduction_band_eV": 0.34}, {"charges": "-2/-3", "above_valence_band_eV": 2.48, "below_conduction_band_eV": 0.09}]}, "ground_state": {"method": "r²SCAN", "program": "our DFT code", "energy_above_hull_meV_per_atom": 0, "magnetic_order": "none"}, "notes_on_the_results": {"notes": ["VASP then ran HSE06 on seven of the defect's structures and on the perfect cell, with the atoms held. Those are the states that were stable in r²SCAN or might become so, and the hybrid hasn't tested any other charge. The valence-band top is the perfect cell's highest level, moved by r²SCAN's step from its k-point to the true top, and the gap of 2.6 eV is HSE06's by our DFT code.", "The study in r²SCAN has these doubts. The closed shell at a charge of +1 came out unstable beside a stable open one, from whose structure it wasn't started. So a lower form or spin of it may have been missed, and its energy and levels aren't settled. That charge may be the lowest in mid-gap, so the energy there isn't settled. The hybrid ran only on its structures, so a level beside a charge of +1 isn't settled here either.", "As the Fermi level rises through the gap, the defect's charge seems to go from +3 to 0, then −1, then −2, then −3. (+3/0) isn't settled, and came out 1.40 eV above the valence-band top and 1.18 eV below the conduction-band bottom. It takes more than one electron at once (negative U), and there the charge +2 lies 0.12 eV higher and +1 lies 0.20 eV higher. (0/−1) lies 1.66 eV above the valence-band top and 0.92 eV below the conduction-band bottom. (−1/−2) lies 2.23 eV above the valence-band top and 0.34 eV below the conduction-band bottom. (−2/−3) lies 2.48 eV above the valence-band top and 0.09 eV below the conduction-band bottom.", "Counting from the valence-band top, the study from r²SCAN's energies, in the same gap, has (+3/0) at 1.44 eV; (0/−1) at 1.85 eV; (−1/−2) at 2.26 eV. Not all of that study's levels are settled.", "At a charge of +3, it has 5 C at 2.07 to 2.39 Å and 5 Al at 2.42 to 2.49 Å. At a charge of 0, with one unpaired electron and 46% of the atoms' spin on two B and one Al, it has 3 C at 1.96 Å and 3 B at 2.04 to 2.17 Å. At a charge of −1, it has 3 C at 1.98 Å and 3 B at 2.04 to 2.12 Å, and 2 B atoms have moved 0.8 Å off their sites. At a charge of −2, with one unpaired electron and 51% of the atoms' spin on one B, it has 4 C at 1.97 to 2.19 Å and 3 B at 2.07 to 2.15 Å, and 2 B atoms have moved 0.8 to 0.9 Å off their sites. At a charge of −3, it has 3 C at 2.00 to 2.08 Å, 3 B at 2.09 to 2.16 Å and 1 Al at 2.42 Å, and 2 B atoms have moved 0.9 to 1.0 Å off their sites.", "That near the conduction-band bottom, and at so high a charge, (−2/−3) may not lie in the gap at all, given the error of the correction for the cell's size.", "HSE06 often makes so wide a gap too narrow, by a few tenths of an eV or, in the widest, by over 2 eV, so levels may lie further from one edge or both than is given, and one just inside the true gap may be missed."], "on_the_method": {"known_error": "This sort of defect wasn't checked systematically, but donors' levels deeper than 0.1 eV were 0.3 eV from measured ones on average, and anion vacancies' 0.5 eV."}}, "run_times": {"this_property": ["Our DFT code, r²SCAN single point (42 atoms, 32 k-points): 20 s on 4 vCPUs (Intel Xeon).", "Our DFT code, HSE06 single point with band energies (42 atoms, 32 k-points, bands at 1 k-point): 2.8 min on 16 vCPUs (Intel Xeon).", "Our DFT code, r²SCAN single point with band energies (42 atoms, 50 k-points, bands at 4 k-points): 18 s on 16 vCPUs (Intel Xeon).", "Our DFT code, r²SCAN DFPT Γ-point phonons, permittivity and Born charges with their ground state (42 atoms, 50 k-points, further k-points of its own for the field's response): 4.0 min on 16 vCPUs (Intel Xeon).", "pydefect, finite-size charge corrections, 27 runs: 2 to 7 s each on 4 vCPUs (AMD EPYC), summing to 87 s.", "Its runs, timed or not, include those on the perfect crystal, and the semilocal search for the defect's structures."]}}